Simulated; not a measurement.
{"formula": "TaNbCrMn", "space_group": "P4mm", "property": "magnetic moments under pressure", "method": {"name": "r²SCAN, from cells of slightly less and more volume with the shape and atoms relaxed, at 0 K", "program": "dft", "known_error": "In our tests of r²SCAN on three strongly magnetic metals, the net moment's fall with pressure was within 12% of the measured one in two of them, but three times too small in YFe₂, and in 29 crystals whose d ln m/d ln V was 1 or more, another meta-GGA found no magnetic order in half, and typically differed by a factor of two in the rest."}, "notes": ["The values leave out spin–orbit coupling.", "The remaining notes are on the crystal's structure and ground state.", "r²SCAN puts the magnetic metals Cr, Fe and Co too low in energy beside many of their compounds, so one that has been made can seem unstable, most of all where that element is among its competing phases.", "r²SCAN can give a metal moments that are too large, or that the real one lacks, and can choose the wrong order."], "structure": {"cell": {"a": 3.068, "c": 6.164}, "sites": [["Ta", "1a", 0, 0, 0], ["Nb", "1a", 0, 0, 0.4944], ["Cr", "1b", 0.5, 0.5, 0.747], ["Mn", "1b", 0.5, 0.5, 0.2466]], "relaxed_in": "r²SCAN", "starting_structure": "a calculated one from the Alexandria database"}, "values": {"log_moment_slope_with_log_volume": 4.19, "hydrostatic_bulk_modulus_GPa": 218}, "ground_state": {"method": "r²SCAN", "program": "dft", "energy_above_hull_meV_per_atom": 96, "magnetic_order": "ferromagnetic"}, "notes_on_the_results": {"notes": ["With 2% less and more volume (steps of 0.02 in ln V), and the shape and atoms relaxed, in the same magnetic order, the pressure changes by +4.55 and −4.15 GPa, which is a bulk modulus of 218 GPa. Each 1% of volume changes a by 0.32% and c by 0.36%.", "The integral of the spin density's size, which is 0.49 μB per atom, changes by −7.82% when squeezed and by +8.94% when stretched, so d ln m/d ln V is 4.19. The net moment changes by −0.023 and +0.028 μB per formula unit."]}, "run_times": {"this_property": ["r²SCAN relaxation in a fixed cell, 5 runs (4 atoms, 3,584 k-points, spin-polarised): from 20 s (1 step) to 44 s (3 steps) on 16 vCPUs, summing to 2.6 min."]}}